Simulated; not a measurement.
{"formula": "Ta2NiS5", "space_group": "Cmcm", "property": "relaxed structure and ground state", "method": {"name": "PBE", "program": "dft", "in_general": "The crystal is relaxed with density functional theory in a plane-wave PAW code, using PBE, a GGA functional, with spin. DFT starts from a learned potential's guess (PET-MAD or PET-OMat) where that lies near the starting structure, and from the starting structure too where the guess goes far. A few collinear magnetic orders are tried wherever a moment survives, and the relaxation keeps the starting symmetry unless such an order lowers it. All this is at 0 K, for perfectly ordered crystals, without zero-point energy, spin–orbit coupling, a Hubbard U or long-range dispersion forces."}, "values": {"volume_Å3_per_atom": 22.66, "density_g_per_cm3": 5.32, "formation_energy_eV_per_atom": -0.948, "band_gap_eV": 0.0, "magnetic_order": "none"}, "structure": {"cell": {"a": 3.427, "b": 13.925, "c": 15.198}, "sites": [["Ni", "4c", 0, 0.2024, 0.25], ["Ta", "8f", 0, 0.2764, 0.6082], ["S", "4c", 0, 0.8082, 0.25], ["S", "8f", 0, 0.1025, 0.1355], ["S", "8f", 0, 0.3388, 0.0504]], "relaxed_in": "PBE", "starting_structure": "a calculated one from the Materials Project", "before_relaxation": {"space_group": "Cmcm", "cell": {"a": 3.43, "b": 12.67, "c": 15.162}, "sites": [["Ni", "4c", 0, 0.1992, 0.25], ["Ta", "8f", 0, 0.2782, 0.609], ["S", "4c", 0, 0.8138, 0.25], ["S", "8f", 0, 0.0904, 0.1361], ["S", "8f", 0, 0.3467, 0.0501]]}}, "notes_on_the_results": {"notes": ["Relaxed Ta₂NiS₅: space group Cmcm, 16 atoms in the primitive cell, 22.66 Å³ per atom, 5.32 g/cm³", "Neighbours: Ni has 4 S (2 at 2.23 and 2 at 2.26 Å) and 4 Ta at 2.77 Å [NiS₄ tetrahedron, angles 99 to 114°]. Ta has 6 S at 2.44 to 2.56 Å and 2 Ni at 2.77 Å [TaS₆ octahedron, angles 84 to 100°]. S1 has 2 Ni at 2.26 Å and 2 Ta at 2.46 Å. S2 has 1 Ni at 2.23 Å and 2 Ta at 2.44 Å. S3 has 3 Ta (2 at 2.51 and 1 at 2.56 Å). The shortest Ni–Ni distance is 3.43 Å and Ta–Ta 3.43 Å.", "The strongest bonds, judged by their lengths, form layers, and the shortest contact between those is S–S at 4.25 Å.", "Formation energy: −0.948 eV per atom, from ferromagnetic fcc Ni (space group Fm-3m), bcc Ta (space group Im-3m) and orthorhombic S₈ (space group Fddd).", "Magnetism: no moments. No lower state came from starting with parallel or opposed spins.", "Band gap (PBE): none, as the valence and conduction bands overlap, by at least 0.11 eV. The density of states at the Fermi level, averaged over about 0.1 eV, is 0.19 per eV per atom."]}, "run_times": {"this_calculation": ["PBE single point, 6 runs (16 atoms): from 9 s (96 k-points, light settings) to 24 s (96 k-points, spin-polarised, light settings) on 4 vCPUs (AMD EPYC), summing to 94 s.", "PBE single point, 3 runs (32 atoms, 48 k-points, spin-polarised, light settings): 13 to 26 s each on 16 vCPUs, summing to 62 s.", "PBE relaxation, 2 runs (16 atoms): 21 s (324 k-points, 2 steps) and 22 s (225 k-points, 9 steps) on 16 vCPUs (Intel Xeon).", "PBE single point with band energies, 3 runs (16 atoms, 160 k-points): from 10 s (bands at 124 k-points) to 20 s (bands at 37 k-points) on 16 vCPUs, summing to 49 s.", "Together these used 47 vCPU-minutes."]}}